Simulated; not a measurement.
{"formula": "MgGa2O4", "space_group": "Cm", "property": "orbital make-up of the electronic states", "method": {"name": "r²SCAN, with Löwdin's projections of the states", "program": "our DFT code", "known_error": "In our tests on 61 crystals, our DFT code and VASP agreed within 0.05 eV on a centre and 1 point on a share nine times in ten, but another choice of orbitals often changes a share by 10 to 60% of itself, and typically moves a centre by 0.1 eV, or by 0.3 for an early metal's d and 0.7 for a metal's p."}, "notes": ["Our DFT code projects the states on free atoms' orbitals, made orthogonal by Löwdin's method, and our own script averages over energy, so counts and shares are approximate.", "A shell's centre is the mean energy of the middle 80% of its filled states, over all its element's atoms, and its marks are the means around their 10% and 90% points. Its count includes its share of the bonds, so a formally empty shell has one too.", "What a shell has below the lowest energy that is counted, as in the 2s bands of N, O and F, is left out, so its count can be short.", "Energies are from the valence-band top, and states are counted down to −12 eV, or −17 for Ga 4s. A shell may have gaps between its marks, so its centre is a mean and needn't be a level. Weight in a distant band can pull a mark far out, and the centre too.", "The shares of the highest filled and the lowest empty state are means over any states that are degenerate with them. Those within 0.3 eV can differ, since a flatter band nearby can outweigh that state.", "The remaining notes are on the crystal's structure and ground state.", "The gap in r²SCAN is typically 20 to 30% too narrow, by our tests."], "caution": "Some of these results are doubtful; see the notes after them.", "values": {"filled_shells": {"Ga 4s": {"electrons_per_atom": 0.5, "centre_eV": -5.35, "lower_mark_eV": -6.5, "upper_mark_eV": -3.5}, "Ga 4p": {"electrons_per_atom": 0.8, "centre_eV": -3.25, "lower_mark_eV": -5.0, "upper_mark_eV": -1.5}, "O 2p": {"electrons_per_atom": 5.1, "centre_eV": -2.06, "lower_mark_eV": -4.9, "upper_mark_eV": -0.4}}, "shares_within_0.3_eV_of_the_valence_band_top_percent": {"O 2p": 97, "the rest": 3}, "shares_within_0.3_eV_of_the_conduction_band_bottom_percent": {"Ga 4s": 45, "O 2p": 7, "Ga 4p": 6, "the rest": 42}, "shares_of_the_highest_filled_state_percent": {"O 2p": 97, "the rest": 3}, "shares_of_the_lowest_empty_state_percent": {"Ga 4s": 47, "Ga 4p": 4, "O 2p": 3, "the rest": 45}}, "structure": {"cell": {"a": 10.126, "b": 5.892, "c": 19.389, "beta": 99.95}, "sites": [["Mg", "2a", 0, 0, 0], ["Mg", "2a", 0.0271, 0, 0.5907], ["Mg", "2a", 0.1508, 0, 0.4664], ["Mg", "2a", 0.2497, 0, 0.7463], ["Mg", "2a", 0.2758, 0, 0.3418], ["Mg", "2a", 0.4001, 0, 0.2169], ["Mg", "2a", 0.5268, 0, 0.0931], ["Mg", "2a", 0.7783, 0, 0.8422], ["Ga", "2a", 0.0495, 0, 0.1835], ["Ga", "2a", 0.3009, 0, 0.9371], ["Ga", "2a", 0.5017, 0, 0.4983], ["Ga", "2a", 0.5516, 0, 0.6868], ["Ga", "2a", 0.6517, 0, 0.9706], ["Ga", "2a", 0.7518, 0, 0.2516], ["Ga", "2a", 0.8002, 0, 0.433], ["Ga", "2a", 0.9022, 0, 0.7199], ["Ga", "4b", 0.0238, 0.244, 0.8421], ["Ga", "4b", 0.0258, 0.2501, 0.3416], ["Ga", "4b", 0.2751, 0.2472, 0.5904], ["Ga", "4b", 0.2747, 0.2528, 0.093], ["O", "2a", 0.0791, 0, 0.7817], ["O", "2a", 0.0852, 0, 0.2834], ["O", "2a", 0.2159, 0, 0.1511], ["O", "2a", 0.2174, 0, 0.6434], ["O", "2a", 0.3359, 0, 0.0346], ["O", "2a", 0.3372, 0, 0.5315], ["O", "2a", 0.4664, 0, 0.3998], ["O", "2a", 0.4697, 0, 0.9034], ["O", "2a", 0.5843, 0, 0.2834], ["O", "2a", 0.586, 0, 0.7851], ["O", "2a", 0.7162, 0, 0.1538], ["O", "2a", 0.7208, 0, 0.6533], ["O", "2a", 0.8268, 0, 0.0335], ["O", "2a", 0.8352, 0, 0.5338], ["O", "2a", 0.9672, 0, 0.4013], ["O", "2a", 0.9674, 0, 0.8978], ["O", "4b", 0.0969, 0.2435, 0.5315], ["O", "4b", 0.102, 0.2707, 0.0325], ["O", "4b", 0.204, 0.2414, 0.4015], ["O", "4b", 0.2045, 0.2635, 0.904], ["O", "4b", 0.348, 0.2409, 0.2832], ["O", "4b", 0.351, 0.2681, 0.7807], ["O", "4b", 0.4534, 0.2419, 0.1516], ["O", "4b", 0.4552, 0.2638, 0.6536]], "relaxed_in": "r²SCAN", "starting_structure": "a calculated one from the Materials Project"}, "ground_state": {"method": "r²SCAN", "program": "our DFT code", "energy_above_hull_meV_per_atom": 17, "magnetic_order": "none"}, "notes_on_the_results": {"notes": ["The rest of the states lies in shells that aren't named, such as most elements' outer s, or in no orbital, as between the atoms. At the conduction-band bottom it is so large that the named shells are a poor description. Most metals' empty p shells aren't projected on, so their neighbours' counts and shares take in part of that weight.", "The remaining notes are on the crystal's structure and ground state.", "The crystal lies 17 meV per atom above another structure of this formula, one from OQMD in space group P4_122."]}, "run_times": {"this_property": ["Our DFT code, r²SCAN single point with density of states (56 atoms, 75 k-points, 363-point k-mesh for the density of states): 10 min on 16 vCPUs (Intel Xeon)."]}}